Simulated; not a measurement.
{"series": "Wet etching by HF, with 2 further water molecules: Si(OH)₃ bound to SiH₃ through a bridge", "what_changes": "the bridge", "about": "These values are gathered from the members' own records, and the series may have further members that aren't given here. A pair of members is compared in the methods that have both. The methods disagree on it if two put it in opposite orders, each by more than any stated margin, and it's otherwise too close to tell if one is within that margin. Signs are counted likewise. A percentage is null where the mean size is within the margin. Agreement between methods doesn't show that they're right.", "quantities": [{"quantity": "the free-energy barrier at 25 °C, in kJ/mol, as the largest rise from the separate reactants, their complex or an intermediate", "methods_and_checks": ["Each cluster is a free molecule, whose name gives the bond that breaks after a dash, or as atoms 1 and 2 of its SMILES, and one step's rate isn't a film's etch rate. The functionals' values are def2-TZVPD single points by PySCF 2.15.1, in SMD water unless another continuum is named, on B3LYP-D4's structures, which a learned potential proposed, and with B3LYP-D4's vibrations. Any CCSD(T) is Psi4 1.11's DLPNO, with MP2's correction to the basis limit and ωB97M-V's solvation. The separate reactants are the cluster alone, and the etchant with its waters, each at 1 mol/L but for water, which is pure. Every method's barrier is along the path whose top is the lowest found by ωB97M-V, though it may start from a minimum beside that path, and every method's highest free energy is on that same path, which needn't be the lowest by the other methods. These calculations missed their check against measurements. ωB97M-V's barriers are 13 kJ/mol (17%) off on average for molecules in water, and order 49 of 53 clearly different pairs rightly, but its differences are about as far off as the measured ones are large. Against films' etch rates it's 27 kJ/mol (30%) off for Si, Ge and their compounds, and 44 (54%) too low for metals' oxides. It orders only 24 of 35 clear pairs of films rightly, and wrongly makes nitride faster than silica in dilute HF, and Ge slower than Si in H₂O₂."], "members": [{"member": "Si(OH)₃–OSiH₃", "note": "Associative.", "ωB97M-V": 62.0, "PBE0-D3(BJ)": 63.3, "r²SCAN-D4": 52.0, "LC-ωPBE-D3(BJ)": 67.0, "CCSD(T)": 72.3, "ωB97M-V in C-PCM": 72.8}, {"member": "Si(OH)₃–NHSiH₃", "note": "Associative.", "ωB97M-V": 56.0, "PBE0-D3(BJ)": 56.6, "r²SCAN-D4": 46.4, "LC-ωPBE-D3(BJ)": 58.7, "CCSD(T)": 65.6, "ωB97M-V in C-PCM": 59.2}, {"member": "Si(OH)₃–CH₂SiH₃", "note": "Dissociative.", "ωB97M-V": 160.3, "PBE0-D3(BJ)": 153.3, "r²SCAN-D4": 139.8, "LC-ωPBE-D3(BJ)": 160.7, "CCSD(T)": 170.5, "ωB97M-V in C-PCM": 164.3}], "agreement": {"margin": 4.0, "all methods": {"on_each_member's_sign": {"agree": 3, "disagree": 0}, "on_each_pair's_order": {"agree": 3, "disagree": 0}}, "PBE0-D3(BJ) against ωB97M-V": {"on_each_member's_sign": {"agree": 3, "disagree": 0}, "on_each_pair's_order": {"agree": 3, "disagree": 0}, "mean_difference": -1.7, "mean_absolute_difference_as_percent_of_the_mean_size": 3.2, "mean_absolute_difference_in_changes_between_members_as_percent_of_their_mean_size": 8.0}, "r²SCAN-D4 against ωB97M-V": {"on_each_member's_sign": {"agree": 3, "disagree": 0}, "on_each_pair's_order": {"agree": 3, "disagree": 0}, "mean_difference": -13.4, "mean_absolute_difference_as_percent_of_the_mean_size": 14.4, "mean_absolute_difference_in_changes_between_members_as_percent_of_their_mean_size": 10.5}, "LC-ωPBE-D3(BJ) against ωB97M-V": {"on_each_member's_sign": {"agree": 3, "disagree": 0}, "on_each_pair's_order": {"agree": 3, "disagree": 0}, "mean_difference": 2.7, "mean_absolute_difference_as_percent_of_the_mean_size": 2.9, "mean_absolute_difference_in_changes_between_members_as_percent_of_their_mean_size": 4.4}, "CCSD(T) against ωB97M-V": {"on_each_member's_sign": {"agree": 3, "disagree": 0}, "on_each_pair's_order": {"agree": 3, "disagree": 0}, "mean_difference": 10.0, "mean_absolute_difference_as_percent_of_the_mean_size": 10.8, "mean_absolute_difference_in_changes_between_members_as_percent_of_their_mean_size": 0.7}, "ωB97M-V in C-PCM against ωB97M-V": {"on_each_member's_sign": {"agree": 3, "disagree": 0}, "on_each_pair's_order": {"agree": 3, "disagree": 0}, "mean_difference": 6.0, "mean_absolute_difference_as_percent_of_the_mean_size": 6.5, "mean_absolute_difference_in_changes_between_members_as_percent_of_their_mean_size": 7.3}}}, {"quantity": "the path's highest free energy above the separate reactants at 25 °C, in kJ/mol", "methods_and_checks": ["Each cluster is a free molecule, whose name gives the bond that breaks after a dash, or as atoms 1 and 2 of its SMILES, and one step's rate isn't a film's etch rate. The functionals' values are def2-TZVPD single points by PySCF 2.15.1, in SMD water unless another continuum is named, on B3LYP-D4's structures, which a learned potential proposed, and with B3LYP-D4's vibrations. Any CCSD(T) is Psi4 1.11's DLPNO, with MP2's correction to the basis limit and ωB97M-V's solvation. The separate reactants are the cluster alone, and the etchant with its waters, each at 1 mol/L but for water, which is pure. Every method's barrier is along the path whose top is the lowest found by ωB97M-V, though it may start from a minimum beside that path, and every method's highest free energy is on that same path, which needn't be the lowest by the other methods. These calculations missed their check against measurements. ωB97M-V's barriers are 13 kJ/mol (17%) off on average for molecules in water, and order 49 of 53 clearly different pairs rightly, but its differences are about as far off as the measured ones are large. Against films' etch rates it's 27 kJ/mol (30%) off for Si, Ge and their compounds, and 44 (54%) too low for metals' oxides. It orders only 24 of 35 clear pairs of films rightly, and wrongly makes nitride faster than silica in dilute HF, and Ge slower than Si in H₂O₂."], "members": [{"member": "Si(OH)₃–OSiH₃", "ωB97M-V": 62.0, "PBE0-D3(BJ)": 63.3, "r²SCAN-D4": 52.0, "LC-ωPBE-D3(BJ)": 67.0, "CCSD(T)": 72.3, "ωB97M-V in C-PCM": 72.8}, {"member": "Si(OH)₃–NHSiH₃", "ωB97M-V": 56.0, "PBE0-D3(BJ)": 56.6, "r²SCAN-D4": 46.4, "LC-ωPBE-D3(BJ)": 58.7, "CCSD(T)": 65.6, "ωB97M-V in C-PCM": 59.2}, {"member": "Si(OH)₃–CH₂SiH₃", "ωB97M-V": 160.3, "PBE0-D3(BJ)": 153.3, "r²SCAN-D4": 139.8, "LC-ωPBE-D3(BJ)": 160.7, "CCSD(T)": 170.5, "ωB97M-V in C-PCM": 164.3}], "agreement": {"margin": 4.0, "all methods": {"on_each_member's_sign": {"agree": 3, "disagree": 0}, "on_each_pair's_order": {"agree": 3, "disagree": 0}}, "PBE0-D3(BJ) against ωB97M-V": {"on_each_member's_sign": {"agree": 3, "disagree": 0}, "on_each_pair's_order": {"agree": 3, "disagree": 0}, "mean_difference": -1.7, "mean_absolute_difference_as_percent_of_the_mean_size": 3.2, "mean_absolute_difference_in_changes_between_members_as_percent_of_their_mean_size": 8.0}, "r²SCAN-D4 against ωB97M-V": {"on_each_member's_sign": {"agree": 3, "disagree": 0}, "on_each_pair's_order": {"agree": 3, "disagree": 0}, "mean_difference": -13.4, "mean_absolute_difference_as_percent_of_the_mean_size": 14.4, "mean_absolute_difference_in_changes_between_members_as_percent_of_their_mean_size": 10.5}, "LC-ωPBE-D3(BJ) against ωB97M-V": {"on_each_member's_sign": {"agree": 3, "disagree": 0}, "on_each_pair's_order": {"agree": 3, "disagree": 0}, "mean_difference": 2.7, "mean_absolute_difference_as_percent_of_the_mean_size": 2.9, "mean_absolute_difference_in_changes_between_members_as_percent_of_their_mean_size": 4.4}, "CCSD(T) against ωB97M-V": {"on_each_member's_sign": {"agree": 3, "disagree": 0}, "on_each_pair's_order": {"agree": 3, "disagree": 0}, "mean_difference": 10.0, "mean_absolute_difference_as_percent_of_the_mean_size": 10.8, "mean_absolute_difference_in_changes_between_members_as_percent_of_their_mean_size": 0.7}, "ωB97M-V in C-PCM against ωB97M-V": {"on_each_member's_sign": {"agree": 3, "disagree": 0}, "on_each_pair's_order": {"agree": 3, "disagree": 0}, "mean_difference": 6.0, "mean_absolute_difference_as_percent_of_the_mean_size": 6.5, "mean_absolute_difference_in_changes_between_members_as_percent_of_their_mean_size": 7.3}}}, {"quantity": "the free energy of the whole reaction with the neutral reagent, between separate molecules with no explicit water at 25 °C, in kJ/mol", "methods_and_checks": ["Each cluster is a free molecule, whose name gives the bond that breaks after a dash, or as atoms 1 and 2 of its SMILES, and one step's rate isn't a film's etch rate. The functionals' values are def2-TZVPD single points by PySCF 2.15.1, in SMD water unless another continuum is named, on B3LYP-D4's structures, which a learned potential proposed, and with B3LYP-D4's vibrations. Any CCSD(T) is Psi4 1.11's DLPNO, with MP2's correction to the basis limit and ωB97M-V's solvation. The separate reactants are the cluster alone, and the etchant with its waters, each at 1 mol/L but for water, which is pure.", "Against eight measured equilibria, ωB97M-V's net reactions are 28 kJ/mol (109%) too favourable for the four in which HF replaces a borate's OH, and 6 (47%) off on average for the rest.", "Against the NBS tables (Wagman et al., J. Phys. Chem. Ref. Data 11, Suppl. 2, 1982), ωB97M-V in SMD hydrates a lone HF 14 kJ/mol (43%) too weakly, and a water 4 kJ/mol (16%) too strongly, which by itself makes the side with HF too high."], "members": [{"member": "Si(OH)₃–OSiH₃", "ωB97M-V": -29.5, "PBE0-D3(BJ)": -27.8, "r²SCAN-D4": -32.4, "LC-ωPBE-D3(BJ)": -26.5, "CCSD(T)": -28.0, "ωB97M-V in C-PCM": -26.4}, {"member": "Si(OH)₃–NHSiH₃", "ωB97M-V": -71.6, "PBE0-D3(BJ)": -68.0, "r²SCAN-D4": -76.7, "LC-ωPBE-D3(BJ)": -66.6, "CCSD(T)": -71.5, "ωB97M-V in C-PCM": -73.3}, {"member": "Si(OH)₃–CH₂SiH₃", "ωB97M-V": -129.9, "PBE0-D3(BJ)": -123.0, "r²SCAN-D4": -136.6, "LC-ωPBE-D3(BJ)": -122.5, "CCSD(T)": -131.2, "ωB97M-V in C-PCM": -133.5}], "agreement": {"margin": 4.0, "all methods": {"on_each_member's_sign": {"agree": 3, "disagree": 0}, "on_each_pair's_order": {"agree": 3, "disagree": 0}}, "PBE0-D3(BJ) against ωB97M-V": {"on_each_member's_sign": {"agree": 3, "disagree": 0}, "on_each_pair's_order": {"agree": 3, "disagree": 0}, "mean_difference": 4.07, "mean_absolute_difference_as_percent_of_the_mean_size": 5.3, "mean_absolute_difference_in_changes_between_members_as_percent_of_their_mean_size": 5.2}, "r²SCAN-D4 against ωB97M-V": {"on_each_member's_sign": {"agree": 3, "disagree": 0}, "on_each_pair's_order": {"agree": 3, "disagree": 0}, "mean_difference": -4.9, "mean_absolute_difference_as_percent_of_the_mean_size": 6.4, "mean_absolute_difference_in_changes_between_members_as_percent_of_their_mean_size": 3.8}, "LC-ωPBE-D3(BJ) against ωB97M-V": {"on_each_member's_sign": {"agree": 3, "disagree": 0}, "on_each_pair's_order": {"agree": 3, "disagree": 0}, "mean_difference": 5.13, "mean_absolute_difference_as_percent_of_the_mean_size": 6.7, "mean_absolute_difference_in_changes_between_members_as_percent_of_their_mean_size": 4.4}, "CCSD(T) against ωB97M-V": {"on_each_member's_sign": {"agree": 3, "disagree": 0}, "on_each_pair's_order": {"agree": 3, "disagree": 0}, "mean_difference": 0.1, "mean_absolute_difference_as_percent_of_the_mean_size": 1.3, "mean_absolute_difference_in_changes_between_members_as_percent_of_their_mean_size": 2.8}, "ωB97M-V in C-PCM against ωB97M-V": {"on_each_member's_sign": {"agree": 3, "disagree": 0}, "on_each_pair's_order": {"agree": 3, "disagree": 0}, "mean_difference": -0.733, "mean_absolute_difference_as_percent_of_the_mean_size": 3.6, "mean_absolute_difference_in_changes_between_members_as_percent_of_their_mean_size": 6.7}}}]}